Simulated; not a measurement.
{"formula": "CeS2", "space_group": "Pnma", "property": "orbital make-up of the electronic states", "method": {"name": "r²SCAN, with Löwdin's projections of the states", "program": "our DFT code", "known_error": "In our tests on 61 crystals, our DFT code and VASP agreed within 0.05 eV on a centre and 1 point on a share nine times in ten, but another choice of orbitals often changes a share by 10 to 60% of itself, and typically moves a centre by 0.1 eV, or by 0.3 for an early metal's d and 0.7 for a metal's p."}, "notes": ["Our DFT code projects the states on free atoms' orbitals, made orthogonal by Löwdin's method, and our own script averages over energy, so counts and shares are approximate.", "A shell's centre is the mean energy of the middle 80% of its filled states, over all its element's atoms, and its marks are the means around their 10% and 90% points. Its count includes its share of the bonds, so a formally empty shell has one too.", "Energies are from the Fermi level, and states are counted down to −12 eV, or −17 for Ce 5d and S 3p. A shell may have gaps between its marks, so its centre is a mean and needn't be a level. Weight in a distant band can pull a mark far out, and the centre too.", "Densities of states are of both spins, and are converged to about 5%, except beside narrow peaks and in dips. Those at the Fermi level are averaged over about 0.1 eV, so beside a steep edge they take in its tail.", "Most metals' empty p shells aren't projected on, so their neighbours' counts and shares take in part of that weight.", "The d shell of Ce is wide enough to take in part of the neighbours' states, so its weight in the filled states and at the Fermi level can be too high.", "These states are calculated without spin–orbit coupling, which would split Ce 4f.", "The remaining notes are on the crystal's structure and ground state.", "r²SCAN leaves the 4f electron of trivalent Ce at the Fermi level, which can make an insulator a metal. A partly filled 4f shell has several states in r²SCAN, and a calculation can end in one that is up to 0.1 eV per atom above the lowest.", "r²SCAN can give a metal moments that are too large, or that the real one lacks, and can choose the wrong order."], "caution": "Some of these results are doubtful; see the notes after them.", "values": {"filled_shells": {"Ce 5d": {"electrons_per_atom": 1.8, "centre_eV": null, "lower_mark_eV": null, "upper_mark_eV": -2.4}, "Ce 4f": {"electrons_per_atom": 1.2, "centre_eV": -0.44, "lower_mark_eV": -2.6, "upper_mark_eV": -0.1}, "S 3p": {"electrons_per_atom": 4.5, "centre_eV": -3.53, "lower_mark_eV": -5.8, "upper_mark_eV": -2.0}}, "states_at_the_fermi_level_per_eV_per_atom": 0.035, "mean_states_per_eV_per_atom_in_ranges_from_the_fermi_level": {"−1.5 to 0 eV": 0.3, "−0.3 to 0 eV": 1.11, "0 to 0.3 eV": 0.013, "0 to 1.5 eV": 0.98}, "shares_at_the_fermi_level_percent": {"Ce 4f": 94, "Ce 5d": 3, "S 3p": 3}, "states_at_the_fermi_level_per_eV_per_atom_of_its_element": {"Ce 5d": 0.003, "Ce 4f": 0.099, "S 3p": 0.001}}, "structure": {"cell": {"a": 8.08, "b": 16.289, "c": 4.105}, "sites": [["Ce", "8d", 0.1292, 0.1115, 0.2198], ["S", "4c", 0.1018, 0.25, 0.6612], ["S", "4c", 0.3936, 0.25, 0.1458], ["S", "8d", 0.1252, 0.5671, 0.241]], "relaxed_in": "r²SCAN", "starting_structure": "a measured one from the Crystallography Open Database"}, "ground_state": {"method": "r²SCAN", "program": "our DFT code", "energy_above_hull_meV_per_atom": 7, "magnetic_order": "ferromagnetic", "kind_of_order_is_decided_in_this_method": false}, "notes_on_the_results": {"notes": ["Part of Ce 5d lies far down, among the s bands, which pull its lower mark down to −12.6 eV, and can pull its centre too, which comes out at −4.60 eV, so neither is given as a value.", "Averaged over about 0.1 eV, the curve that gives the ranges' means has 0.235 at its own Fermi level, so the figures at the Fermi level depend much on how the states are smeared and sampled.", "Within 1.5 eV of the Fermi level the density of states, per eV and atom and averaged over about 0.1 eV, is highest (3.30) at +0.85 eV. It stays above half of that from +0.73 to +1.03 eV. Unaveraged, it is under 0.002, as in a gap or a very light band, from about −0.80 to −0.30 eV.", "The remaining notes are on the crystal's structure and ground state.", "The crystal's relaxation moved far from the starting structure.", "The magnetic order is undecided, since the lowest states are too close to rank with confidence.", "The ground state's bands, in r²SCAN, touch or overlap only slightly, and that functional can close a real gap."]}, "run_times": {"this_property": ["Our DFT code, r²SCAN single point with density of states (24 atoms, 135 k-points, 512-point k-mesh for the density of states, spin-polarised): 10 min on 16 vCPUs (AMD EPYC)."]}}